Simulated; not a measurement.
{"material": "amorphous Zn₄₆In₂₆Si₁₅Mg₁₃ oxide", "nominal_atomic_percent": {"In": 11.4, "Mg": 5.7, "O": 56.14, "Si": 6.58, "Zn": 20.18}, "how_its_cells_were_made": "The learned potential PET-MAD-S 1.6 cooled 6 melts of about 102 atoms (starting temperature 3000 to 3300 K) at 65 to 72 K/ps, with its pressure corrected to DFT's, to 45% of their starting temperature, and then to 300 K in a few ps. VASP, in r²SCAN+rVV10 without spin, then relaxed each glass's atoms and volume at 0 K. Springs kept the hot anions from pairing. So fast a quench leaves more disorder than a real glass has, and the composition may really crystallise or unmix.", "cell": "Number 4 of 6. One cell's values scatter about the glass's.", "atoms_in_the_cell": {"In": 12, "Mg": 6, "O": 56, "Si": 6, "Zn": 20}, "structure": {"method": "A learned potential's quench, last relaxed in r²SCAN+rVV10 by our DFT code.", "cubic_cell_side_angstrom": 10.804, "positions_angstrom": {"In": [[10.14, 0.5, 10.0], [0.95, 5.92, 8.88], [1.91, 3.26, 6.06], [4.01, 4.02, 8.92], [5.98, 0.88, 3.3], [3.84, 8.99, 3.86], [10.01, 8.14, 0.45], [8.29, 2.17, 1.58], [2.33, 9.07, 9.82], [2.38, 0.98, 8.09], [5.15, 7.53, 8.22], [5.18, 0.88, 0.01]], "Mg": [[7.42, 6.92, 5.19], [10.0, 5.63, 2.72], [7.71, 9.86, 8.88], [0.23, 2.4, 2.59], [6.84, 4.42, 4.03], [0.78, 3.67, 0.07]], "O": [[6.94, 2.46, 4.42], [5.44, 10.2, 4.69], [6.85, 0.61, 9.76], [9.68, 10.14, 8.19], [2.22, 4.58, 9.79], [0.48, 4.42, 7.17], [5.39, 4.69, 2.82], [10.79, 10.3, 3.33], [4.19, 5.82, 7.68], [1.64, 2.49, 4.08], [1.25, 7.34, 10.45], [8.59, 3.63, 5.95], [7.94, 3.62, 0.07], [6.22, 2.08, 1.52], [3.35, 0.21, 10.0], [0.71, 9.91, 0.1], [7.19, 7.92, 8.68], [0.63, 4.25, 1.96], [8.47, 8.44, 2.05], [5.63, 8.21, 6.33], [9.18, 1.07, 5.25], [0.89, 1.46, 6.62], [5.59, 6.92, 1.46], [3.17, 5.81, 2.16], [0.18, 5.67, 4.49], [1.04, 1.9, 9.55], [7.04, 10.44, 6.98], [5.54, 10.18, 1.52], [10.79, 9.15, 5.67], [4.01, 2.75, 0.02], [2.82, 4.9, 5.09], [7.72, 8.86, 4.9], [9.75, 7.34, 9.05], [9.28, 2.97, 3.39], [4.81, 7.04, 3.95], [8.76, 9.75, 10.6], [2.69, 10.8, 4.23], [4.24, 8.25, 9.87], [8.95, 6.01, 0.77], [5.98, 3.44, 8.47], [10.24, 4.53, 9.78], [2.48, 9.76, 7.85], [0.22, 7.39, 2.26], [4.16, 2.01, 3.21], [8.66, 6.6, 6.78], [6.3, 5.32, 5.66], [1.93, 1.23, 1.97], [7.91, 5.45, 9.08], [9.06, 1.91, 8.56], [8.11, 5.86, 3.59], [7.94, 0.37, 2.67], [10.19, 1.9, 0.84], [2.27, 7.97, 4.75], [2.95, 8.84, 1.89], [1.16, 7.25, 7.33], [3.36, 2.66, 7.44]], "Si": [[8.54, 2.47, 4.77], [4.71, 6.14, 2.6], [6.5, 9.5, 5.79], [8.76, 4.91, 10.38], [2.69, 1.39, 3.44], [8.36, 6.85, 8.36]], "Zn": [[1.97, 7.08, 1.43], [7.34, 2.43, 9.31], [4.72, 3.32, 1.7], [0.29, 0.26, 5.18], [7.47, 9.89, 1.2], [9.84, 5.15, 5.94], [1.31, 10.08, 1.95], [4.45, 5.78, 5.68], [4.72, 8.57, 0.88], [7.49, 6.82, 2.02], [0.41, 8.31, 3.94], [1.85, 4.8, 3.34], [10.56, 2.96, 8.17], [6.85, 4.12, 7.0], [2.39, 1.58, 0.15], [1.88, 8.94, 6.34], [8.9, 9.72, 3.57], [1.58, 6.33, 5.69], [10.35, 8.51, 7.44], [8.82, 0.63, 7.06]]}}, "density": {"method": "The volume that VASP's r²SCAN+rVV10 gave after the learned potential's quench.", "known_error": "It was 4% from the measured density (root mean square) in 45 oxide glasses and dense films.", "g_per_cm3": 5.13}, "thermal_conductivity": {"method": "Calculated by the harmonic theory of Allen and Feldman, in r²SCAN+rVV10 without spin, by our plane-wave PAW DFT code. That relaxed the cell's atoms again at its volume, to 0.003 eV/Å, and found its force constants by perturbation theory, at 500 eV and Γ. They were interpolated to 4×4×4 wavevectors, with the long-ranged forces of the Born charges. A mode's diffusivity sums its couplings to the others by the heat flux, and we gave that sum's delta function a Gaussian's standard deviation of 1.1 meV, which is four spacings of the lower half of the modes. The modes have Bose–Einstein statistics, and the structure is frozen at every temperature. Anharmonicity, the long free paths of sound waves, any electrons' heat and a film's interfaces are left out.", "known_error": "It usually reads low, and it failed its check on films. For about 55 bulk oxide glasses at room temperature, it gave a median 0.8 of the measured value, and 0.65 to 1.1 for eight in ten. About a quarter of those were measured as diffusivities, which we multiplied by our own heat capacities. For 19 oxide and nitride films the median was 0.8 too, but that range was 0.5 to 1.6, and it predicted the changes between one laboratory's films no better than assuming none. In–Zn and In–Ga–Zn oxides read 0.45 to 0.75, and no oxide of Hf or Zr could be checked. Other temperatures are nearly unchecked, and the cold values can be much lower still, as Si₃N₄'s was at 100 K.", "at_300_k_w_per_m_k": 0.729, "along_x_y_and_z_at_300_k_w_per_m_k": [0.704, 0.742, 0.739], "by_temperature_w_per_m_k": {"100 K": 0.425, "150 K": 0.551, "200 K": 0.634, "250 K": 0.69, "300 K": 0.729, "400 K": 0.776, "500 K": 0.802, "600 K": 0.817}}, "dielectric_response": {"method": "Perturbation theory in r²SCAN+rVV10 by our DFT code, on a shifted 2×2×2 mesh, with the ions' part from the harmonic modes at Γ. One soft mode can dominate that part in a cell.", "known_error": "These weren't themselves checked against measurements. In 356 oxide cells both constants were a median 2% above those of a method in VASP, whose static constant erred by about 25% against measured oxides. That one was 1.6 to 1.8 times too high for five of nine films with much La or Zr, and only 0.4 to 0.6 of the four highest measured constants, those of Nb₂O₅, SrTa₂O₆, LaLuO₃ and a bismuth borate.", "electronic_dielectric_constant": 3.69, "static_dielectric_constant": 11.4, "mean_born_charges_e": {"In": 3.11, "Mg": 2.08, "O": -1.96, "Si": 3.17, "Zn": 2.06}}, "run_times": ["r²SCAN+rVV10 relaxation, perturbation theory with a field and Allen–Feldman sums in our DFT code (100 atoms): 563 s on 16 vCPUs (AMD EPYC)."]}